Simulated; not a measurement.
{"formula": "CaMg14Co", "space_group": "P-6m2", "property": "orbital make-up of the electronic states", "method": {"name": "r²SCAN, with Löwdin's projections of the states", "program": "our DFT code", "known_error": "In our tests on 61 crystals, our DFT code and VASP agreed within 0.05 eV on a centre and 1 point on a share nine times in ten, but another choice of orbitals often changes a share by 10 to 60% of itself, and typically moves a centre by 0.1 eV, or by 0.3 for an early metal's d and 0.7 for a metal's p."}, "notes": ["Our DFT code projects the states on free atoms' orbitals, made orthogonal by Löwdin's method, and our own script averages over energy, so counts and shares are approximate.", "The remaining notes are on the crystal's structure and ground state.", "r²SCAN puts the magnetic metals Cr, Fe and Co too low in energy beside many of their compounds, so one that has been made can seem unstable, most of all where that element is among its competing phases.", "r²SCAN can give a metal moments that are too large, or that the real one lacks, and can choose the wrong order."], "caution": "Some of these results are doubtful; see the notes after them.", "structure": {"cell": {"a": 6.409, "c": 10.205}, "sites": [["Ca", "1a", 0, 0, 0], ["Mg", "2h", "1/3", "2/3", 0.2399], ["Mg", "3j", 0.5056, 0.4944, 0], ["Mg", "3k", 0.4959, 0.5041, 0.5], ["Mg", "6n", 0.8371, 0.1629, 0.2694], ["Co", "1b", 0, 0, 0.5]], "relaxed_in": "r²SCAN", "starting_structure": "a calculated one from the Alexandria database"}, "values": {"filled_shells": null, "shares_at_the_fermi_level_percent": null}, "ground_state": {"method": "r²SCAN", "program": "our DFT code", "energy_above_hull_meV_per_atom": 108, "magnetic_order": "ferromagnetic", "kind_of_order_is_decided_in_this_method": false}, "notes_on_the_results": {"notes": ["A run for this analysis departs from the ground state's: a moment differs by 0.21 μB. So one of the two isn't converged, or they are in different states. For that reason its figures, which follow, don't count as the crystal's values. Filled states per atom, of the shells that this analysis covers, with their centre, and in brackets their mean energies around the 10% and the 90% mark: Co 3d, 7.9 electrons at −2.02 eV (−3.19 to −0.49). Energies are from the Fermi level, and states are counted down to −12 eV. A shell may have gaps between its marks, and a little weight in a distant band can pull either one far out.", "A run for this analysis departs from the ground state's: a moment differs by 0.21 μB. So one of the two isn't converged, or they are in different states. For that reason its figures, which follow, don't count as the crystal's values. States at the Fermi level, per eV and per atom of each element: Ca 3d 0.908 and Co 3d 1.210. So the states there are 14% Ca 3d, 18% Co 3d and 68% in other orbitals. The d shell of Ca is wide enough to take in part of its neighbours' states, so its share can be too high. All the states, of both spins, per eV and atom: 0.418 at the Fermi level. Below it they average 0.495 over 0.3 eV and 0.526 over 1.5 eV, and above it 0.451 and 0.495. Within 1.5 eV of the Fermi level, and averaged over about 0.1 eV, that density is highest (0.58) at −0.80 eV. It is lowest (0.42) at the Fermi level.", "The remaining notes are on the crystal's structure and ground state.", "Another structure of this formula, one from the Materials Project in space group Amm2, lies 5 meV per atom below the crystal.", "The magnetic order is undecided, since an order that lay near or below parallel spins in rougher runs has no final run on this structure.", "A distortion to a lower symmetry strains the crystal by up to 0.5% and shifts atoms by up to 0.03 Å, which is averaged out in the structure that is given."]}, "run_times": {"this_property": ["Our DFT code, r²SCAN single point with density of states, 4 runs (32 atoms, 11×11×11 k-mesh for the density of states, spin-polarised): from 17 min (6×6×6 k-mesh) to 39 min (9×9×9 k-mesh) on 16 vCPUs, summing to 1.9 h.", "Of these, the runs added for the analysis of the shells (methods run: r²SCAN) used 15 vCPU-hours.", "Of these, the runs added for the analysis of the Fermi level (methods run: r²SCAN) used 15 vCPU-hours.", "A calculation may also rest on runs that weren't added for it."]}}